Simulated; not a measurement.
{"formula": "NbCoNiPt", "space_group": "Pmmm", "property": "magnetic ordering temperature, exchange couplings and magnons", "method": {"name": "r²SCAN linear response, with a classical Monte Carlo", "program": "The DFT code and UppASD 6.0.2"}, "notes": ["The spins are turned slightly, with all the electrons free to relax, and the energy is mapped on E = −Σ J e·e over pairs of unit vectors, so a positive J favours parallel spins.", "The model leaves out anisotropy, which can hold a collinear order against a small gain.", "The Curie–Weiss temperature is much rougher than an ordering temperature, and can have the wrong sign where couplings compete.", "A coupling's neighbours are the number of such pairs that an atom of its first site has, on average.", "The values leave out spin–orbit coupling.", "The remaining notes are on the crystal's structure and ground state.", "r²SCAN puts the magnetic metals Cr, Fe and Co too low in energy beside many of their compounds, so one that has been made can seem unstable, most of all where that element is among its competing phases.", "r²SCAN can give a metal moments that are too large, or that the real one lacks, and can choose the wrong order."], "caution": "Some of these results are doubtful; see the notes after them.", "structure": {"cell": {"a": 3.639, "b": 3.767, "c": 3.879}, "sites": [["Nb", "1a", 0, 0, 0], ["Co", "1f", 0.5, 0.5, 0], ["Ni", "1d", 0.5, 0, 0.5], ["Pt", "1g", 0, 0.5, 0.5]], "relaxed_in": "r²SCAN", "starting_structure": "a calculated one from the Alexandria database"}, "values": {"neel_temperature_K": null, "mean_field_temperature_K": null, "curie_weiss_temperature_K": -498, "model_keeps_the_order": false, "magnon_bandwidth_meV": null, "mean_spins_by_hirshfeld_partitioning_μB": {"Co": 1.15}, "chief_couplings": [{"pair": "Co–Co", "distance_Å": 3.64, "neighbours": 2, "spins": "parallel", "J_meV": -6.1}, {"pair": "Co–Co", "distance_Å": 3.77, "neighbours": 2, "spins": "opposed", "J_meV": -13.2}, {"pair": "Co–Co", "distance_Å": 3.88, "neighbours": 2, "spins": "opposed", "J_meV": -12.9}, {"pair": "Co–Co", "distance_Å": 5.24, "neighbours": 4, "spins": "opposed", "J_meV": -2.4}, {"pair": "Co–Co", "distance_Å": 5.32, "neighbours": 4, "spins": "opposed", "J_meV": -7.6}, {"pair": "Co–Co", "distance_Å": 5.41, "neighbours": 4, "spins": "parallel", "J_meV": -8.3}, {"pair": "Co–Co", "distance_Å": 7.76, "neighbours": 2, "spins": "parallel", "J_meV": 4.6}]}, "ground_state": {"method": "r²SCAN", "program": "dft", "energy_above_hull_meV_per_atom": 82, "magnetic_order": "antiferromagnetic"}, "notes_on_the_results": {"notes": ["The state that began with all its spins parallel has lost its moments, and lies 31 meV per spin above this order in r²SCAN, which is far less than parallel spins do in the model. So its spins don't follow the model, and none of these values can be relied on.", "In this calculation it is a metal. The spins of Co are given the atoms' own moments, by Hirshfeld's partitioning, since the DFT code's figure for the moment that turns with each is much smaller, or of the other sign. The magnons depend on that choice, and are rough.", "All of one atom's couplings add up to: Co +58.7 meV. In such a sum each counts as positive where it favours this order. The model fades them out between 12 and 24 Å, and each sum is of the faded ones, though the chief couplings are given whole. In the model, parallel spins lie 94 meV per spin above this order, with the structure held.", "Cooled in UppASD, the model ends in another collinear order, 6.8 meV per spin below this order. That gain is 18.8% of the cooled state's energy. In that state the Co–Co pairs at 3.88 Å that are opposed in this order have a mean cosine of +1.00, and the Co–Co pairs at 5.41 Å that are parallel in this order have a mean cosine of −1.00.", "In a classical Monte Carlo (UppASD) the cooled state orders at 210 K, against 280 K in mean field. Since that state isn't the collinear order that was calculated, neither of its temperatures is given as a value. Couplings from small turns may not hold so far from the calculated order, so they suggest only that turning some spins would lower it. Moments this small change their size as they turn, which the model leaves out, so the temperatures may be wrong by a factor of two or more.", "The response is on a k-mesh of 1,000 points, with a smearing of 0.1 eV.", "A metal's distant couplings converge slowly. In our test on 142 metals of up to 16 atoms, by the force theorem, a k-mesh 1.5 times as fine, with the couplings faded out by 36 Å, changed the mean-field temperature by a median 1%. It changed those stiffnesses and magnon speeds that we would give as values by a median 3%, and one in ten by over 14%, and it reversed the order's stability against small turns in 9 of the metals."]}, "run_times": {"this_property": ["r²SCAN single point (8 atoms, 128 k-points, spin-polarised, light settings): 9 s on 4 vCPUs (AMD EPYC).", "r²SCAN single point with exchange couplings (8 atoms, 1,000 k-points, spin-polarised): 20 min on 8 vCPUs (Intel Xeon).", "UppASD, classical Heisenberg Monte Carlo temperature scan with the model's ground state (2 spins and 1,080 couplings per cell, supercells of some thousands of spins): 9.1 min on 2 vCPUs (AMD EPYC).", "Together these used 3.0 vCPU-hours."]}}